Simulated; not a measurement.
{"formula": "Hg3SeS2", "space_group": "Cmc2_1", "property": "Seebeck coefficient against doping and temperature", "of": {"carriers": "electrons"}, "method": {"name": "Boltzmann equation at a constant relaxation time, on HSE06's bands with spin–orbit coupling, as our own script fitted them to its levels and r²SCAN's", "program": "The DFT code and BoltzTraP2 26.3.1", "known_error": "In our tests on five undoped semimetals at 300 K, it had the wrong sign in two, and missed the measured coefficients by 8 to 79 μV/K, while it gave another, Fe₂VAl, a false gap of about 1 eV. In later tests with the DFT code on ScAs and WSi₂, whose bands overlap by over 1 eV, it had the right signs, and missed their small coefficients by up to 7 μV/K. In our tests on 16 doped crystals with gaps under 1 eV in r²SCAN, it missed 66 measured coefficients by 20 μV/K in the median, and nine in ten by under 70."}, "notes": ["BoltzTraP2 interpolated the bands from 120 k-points that symmetry leaves distinct, and misses further points near the edges by about 3 meV.", "The undoped values hang on the gap, and the coefficient above all on the assumption that electrons and holes have the same relaxation time. At 300 K they hold only for a perfect crystal, since a real one's defects can outnumber so few carriers.", "Each mass is that of one parabolic band with as many electrons and the same conductivity or Seebeck coefficient. Those are of the electrons alone, and count the undoped crystal's own among them.", "The values without an axis are for grains of all orientations side by side.", "While one sign of carrier conducts, the coefficient depends on how the relaxation time changes with energy, and not on its length. The second set of values has scattering in proportion to the density of states, which in doped crystals missed measurements by more, nearly always falling short, and sometimes had the wrong sign.", "Doping only moves the Fermi level in the static crystal's bands, which is crude at 10²¹ per cm³. Phonon drag and polarons are left out, and whether the crystal can be so doped or so heated isn't calculated."], "caution": "Some of these results are doubtful; see the notes after them.", "values": {"net_doping_per_cm3": [1e+18, 1e+19, 1e+20, 1e+21], "seebeck_coefficient_microvolt_per_K": {"300 K": [-103, -39, null, null], "600 K": [-161, -78, null, null], "900 K": [-133, -111, null, null]}, "seebeck_coefficient_with_scattering_by_density_of_states_microvolt_per_K": {"300 K": [-47, -4, null, null], "600 K": [-94, -13, null, null], "900 K": [-82, -29, null, null]}, "seebeck_coefficient_by_axis_microvolt_per_K": {"a": {"300 K": [-100, -39, null, null], "600 K": [-158, -77, null, null], "900 K": [-130, -109, null, null]}, "b": {"300 K": [-103, -39, null, null], "600 K": [-160, -77, null, null], "900 K": [-130, -110, null, null]}, "c": {"300 K": [-106, -39, null, null], "600 K": [-166, -79, null, null], "900 K": [-138, -113, null, null]}}, "conductivity_over_relaxation_time_1e18_per_ohm_m_s": {"300 K": [0.58, 3.2, null, null], "600 K": [0.6, 3.1, null, null], "900 K": [1.2, 3.0, null, null]}, "conductivity_over_relaxation_time_by_axis_1e18_per_ohm_m_s": {"a": {"300 K": [0.6, 3.2, null, null], "600 K": [0.61, 3.1, null, null], "900 K": [1.2, 3.0, null, null]}, "b": {"300 K": [0.57, 3.2, null, null], "600 K": [0.59, 3.1, null, null], "900 K": [1.2, 2.9, null, null]}, "c": {"300 K": [0.55, 3.3, null, null], "600 K": [0.59, 3.2, null, null], "900 K": [1.2, 3.1, null, null]}}, "undoped_seebeck_coefficient_microvolt_per_K": {"300 K": -340, "600 K": -171, "900 K": -127}, "undoped_seebeck_coefficient_with_scattering_by_density_of_states_microvolt_per_K": {"300 K": -330, "600 K": -141, "900 K": -91}, "undoped_seebeck_coefficient_by_axis_microvolt_per_K": {"a": {"300 K": -340, "600 K": -168, "900 K": -124}, "b": {"300 K": -339, "600 K": -168, "900 K": -124}, "c": {"300 K": -342, "600 K": -177, "900 K": -132}}, "undoped_conductivity_over_relaxation_time_1e18_per_ohm_m_s": {"300 K": 0.015, "600 K": 0.33, "900 K": 1.1}, "undoped_conductivity_over_relaxation_time_by_axis_1e18_per_ohm_m_s": {"a": {"300 K": 0.016, "600 K": 0.34, "900 K": 1.1}, "b": {"300 K": 0.015, "600 K": 0.33, "900 K": 1.1}, "c": {"300 K": 0.014, "600 K": 0.32, "900 K": 1.1}}, "undoped_carriers_of_each_sign_per_cm3": {"300 K": 2e+16, "600 K": 6.2e+17, "900 K": 2.7e+18}, "fermi_level_above_the_conduction_band_bottom_eV": {"300 K": [0.09, 0.3, null, null], "600 K": [0.07, 0.28, null, null], "900 K": [0.11, 0.26, null, null]}, "conductivity_mass_in_electron_masses": {"300 K": [0.049, 0.087, null, null], "600 K": [0.059, 0.091, null, null], "900 K": [0.078, 0.097, null, null]}, "seebeck_mass_in_electron_masses": {"300 K": [0.037, 0.061, null, null], "600 K": [0.043, 0.063, null, null], "900 K": [0.054, 0.066, null, null]}, "highest_power_factor_over_relaxation_time_1e10_W_per_m_K2_s": {"300 K": 0.64, "600 K": 1.9, "900 K": 3.8}, "doping_at_that_power_factor_per_cm3": {"300 K": 5e+17, "600 K": 8e+18, "900 K": 2e+19}, "seebeck_coefficient_at_that_power_factor_microvolt_per_K": {"300 K": -142, "600 K": -85, "900 K": -86}, "with_a_coefficient_of_at_least_100_microvolt_per_K": {"highest_power_factor_over_relaxation_time_1e10_W_per_m_K2_s": {"600 K": 1.9, "900 K": 3.8}, "doping_at_that_power_factor_per_cm3": {"600 K": 5e+18, "900 K": 1e+19}, "seebeck_coefficient_at_that_power_factor_microvolt_per_K": {"600 K": -100, "900 K": -101}}, "gap_of_these_bands_eV": 0.23}, "structure": {"cell": {"a": 12.68, "b": 7.314, "c": 6.909}, "sites": [["Hg", "4a", 0, 0.1765, 0], ["Hg", "8b", 0.1714, 0.338, 0.4805], ["Se", "4a", 0, 0.1703, 0.613], ["S", "8b", 0.1686, 0.3351, 0.1106]], "relaxed_in": "r²SCAN+rVV10", "starting_structure": "a calculated one from the Alexandria database"}, "ground_state": {"method": "r²SCAN+rVV10", "program": "dft", "energy_above_hull_meV_per_atom": 40, "magnetic_order": "none"}, "notes_on_the_results": {"notes": ["The bands are r²SCAN's, corrected by a fit to HSE06's own levels at 50 k-points. Near the edges the fit misses a point that is left out of it by about 16 meV, on average.", "The bands have a gap of 0.23 eV, against next to no gap or overlap in r²SCAN with spin–orbit coupling.", "Within 0.3 eV of their bottom, the conduction bands have minima at Γ (one valley). Near the valence band's top the fit misses one of HSE06's own levels by 51 meV.", "If the real crystal has a gap, even HSE06 may leave it too narrow or closed, since the structure was relaxed without one, which can move the bonds that set it.", "The undoped crystal's own electrons and holes change the coefficient by 10 μV/K or more up to 10¹⁸ per cm³ at 600 K and up to 10¹⁸ at 900 K, and the second set's often at heavier doping and lower temperature too. Those values hang on the gap, and on giving electrons and holes the same relaxation time.", "A null Seebeck coefficient at one doping is where the Fermi level would lie over 0.5 eV beyond the gap, which wasn't calculated.", "The highest power factor is sought among the dopings of 10¹⁷ to 10²¹ per cm³ that give the coefficient the carriers' own sign, and leave the Fermi level within 0.5 eV of the gap. At 600 and 900 K its coefficient is under 100 μV/K in size, so the carriers' own conduction of heat would leave a poor thermoelectric.", "The remaining notes are on the crystal's structure and ground state.", "The ground state's bands, in r²SCAN+rVV10, touch or overlap only slightly, and that functional can close a real gap."]}, "run_times": {"this_property": ["r²SCAN single point (12 atoms, 36 k-points): 13 s on 4 vCPUs (AMD EPYC).", "r²SCAN single point (12 atoms, 300 k-points): 16 s on 16 vCPUs (AMD EPYC).", "r²SCAN single point with band energies, 2 runs (12 atoms, 144 k-points): 27 s (bands at 136 k-points) and 39 s (bands at 394 k-points) on 16 vCPUs (AMD EPYC).", "r²SCAN single point with band energies (12 atoms, 144 k-points, bands at 4 k-points): 30 s on 4 vCPUs (AMD EPYC).", "r²SCAN+SOC single point with band energies, 7 runs (12 atoms, 180 k-points): from 33 s (bands at 22 k-points) to 73 s (bands at 62 k-points) on 16 vCPUs (AMD EPYC), summing to 5.1 min.", "Gaussian-process model of a hybrid's correction to the bands, 4 runs: 2 s each on 4 vCPUs (AMD EPYC), summing to 8 s.", "HSE06+SOC single point with band energies, 7 runs (12 atoms, 3×3×3 k-mesh, bands at 6 k-points, light settings): 1.9 to 2.6 min each on 32 vCPUs (AMD EPYC), summing to 16 min.", "BoltzTraP2, band interpolation and Boltzmann transport (12 atoms, 12 bands, 120 irreducible k-points): 8 s on 4 vCPUs (AMD EPYC).", "BoltzTraP2, band interpolation and search for valleys (12 atoms, 12 bands, 120 irreducible k-points): 6 s on 4 vCPUs (AMD EPYC).", "Together these used 10 vCPU-hours."]}}